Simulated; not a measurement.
{"formula": "Sr3MgPd8", "space_group": "R3m", "property": "relaxed structure and formation energy", "method": {"name": "r²SCAN", "program": "dft", "known_error": "On alloys and other crystals with few anions or none in our tests, it missed measured formation enthalpies by 0.05 eV per atom and volumes by 1.5% on average. Its competing phases and elements may have used any of our builds. Put on one zero, their energies agreed within 0.13 meV per atom in nine of ten, but about one magnetic run in fifty ended in another state."}, "notes": ["A learned potential took the relaxation's first steps, and DFT finished it. No distortion of lower symmetry was looked for, except any that an order of spins or orbitals brings, so the crystal may be unstable against one.", "The hull is built from a list of measured and predicted phases of these elements, in the same method. Most of those were relaxed by a learned potential and then loosely by DFT, which in a few left the potential's cell as it was.", "In our tests the cohesive energies of 22 transition metals missed by 0.4 eV per atom on average, and a compound carries its elements' errors in proportion.", "The states at the Fermi level are averaged over about 0.1 eV.", "A label such as Sr1 counts that element's sites, in the structure's order.", "The formation energy is relative to fcc Sr (ferromagnetic in r²SCAN, unlike the real metal; the moments lower that metal by about 8 meV per Sr atom), hcp Mg and fcc Pd (ferromagnetic in r²SCAN, unlike the real metal; the moments lower that metal by about 10 meV per Pd atom).", "Our list of phases has no other structure of this formula, so none was compared."], "structure": {"cell": {"a": 5.485, "c": 26.847}, "sites": [["Sr", "3a", 0, 0, 0], ["Sr", "3a", 0, 0, 0.1269], ["Sr", "3a", 0, 0, 0.5068], ["Mg", "3a", 0, 0, 0.6309], ["Pd", "3a", 0, 0, 0.3144], ["Pd", "3a", 0, 0, 0.815], ["Pd", "9b", 0.166, 0.834, 0.9003], ["Pd", "9b", 0.1682, 0.8318, 0.396]], "relaxed_in": "r²SCAN", "before_relaxation": {"source": "a calculated one from the Alexandria database", "space_group": "R3m", "cell": {"a": 5.544, "c": 27.005}, "sites": [["Sr", "3a", 0, 0, 0], ["Sr", "3a", 0, 0, 0.1273], ["Sr", "3a", 0, 0, 0.5074], ["Mg", "3a", 0, 0, 0.6314], ["Pd", "3a", 0, 0, 0.3149], ["Pd", "3a", 0, 0, 0.8154], ["Pd", "9b", 0.1662, 0.8338, 0.9005], ["Pd", "9b", 0.1682, 0.8318, 0.3966]]}}, "values": {"formation_energy_eV_per_atom": -0.583, "energy_above_hull_meV_per_atom": 59, "cohesive_energy_eV_per_atom": 3.91, "band_gap_eV": 0.0, "states_at_fermi_level_per_eV_per_atom": 0.59, "unenhanced_sommerfeld_coefficient_mJ_per_K2_per_mol_of_atoms": 1.38, "density_g_per_cm3": 8.11, "volume_Å3_per_atom": 19.43, "magnetic_order": "none", "dimensions_of_bonding": 3, "is_polar": true, "nearest_neighbours_Å": {"Pd–Pd": 2.69, "Mg–Pd": 3.07, "Sr–Pd": 3.11}, "neighbours": {"Sr1": "12 Pd (3 at 3.11, 3 at 3.21 and 6 at 3.22 Å), 3 Mg at 3.31 Å and 1 Sr at 3.41 Å", "Sr2": "12 Pd (3 at 3.22, 6 at 3.24 and 3 at 3.28 Å) and 4 Sr (3 at 3.40 and 1 at 3.41 Å)", "Sr3": "12 Pd (6 at 3.18, 3 at 3.24 and 3 at 3.38 Å), 1 Mg at 3.33 Å and 3 Sr at 3.40 Å", "Mg": "12 Pd (3 at 3.07, 3 at 3.20 and 6 at 3.23 Å) and 4 Sr (3 at 3.31 and 1 at 3.33 Å)", "Pd1": "6 Pd (3 at 2.69 and 3 at 2.71 Å), 3 Mg at 3.20 Å and 3 Sr at 3.21 Å [icosahedron]", "Pd2": "6 Pd at 2.78 Å and 6 Sr (3 at 3.22 and 3 at 3.24 Å) [icosahedron]", "Pd3": "6 Pd at 2.69 to 2.78 Å, 4 Sr (1 at 3.11, 2 at 3.18 and 1 at 3.28 Å) and 2 Mg at 3.23 Å [icosahedron]", "Pd4": "6 Pd at 2.71 to 2.78 Å, 1 Mg at 3.07 Å and 5 Sr (2 at 3.22, 2 at 3.24 and 1 at 3.38 Å) [icosahedron]"}, "lowest_mixture_of_other_formulas": [{"formula": "SrPd2", "space_group": "Fd-3m", "share_of_atoms": 0.75, "formation_energy_eV_per_atom": -0.661, "structure_is_from": "the Materials Project"}, {"formula": "MgPd2", "space_group": "Pnma", "share_of_atoms": 0.25, "formation_energy_eV_per_atom": -0.587, "structure_is_from": "the Materials Project"}], "energy_above_that_mixture_meV_per_atom": 59}, "notes_on_the_results": {"notes": ["No lower state came from starting with parallel spins."]}, "run_times": {"relaxation_and_ground_state": ["The learned potential PET-MAD, first guess at the structure, which DFT may not use (12 atoms): 10 s on 4 vCPUs (AMD EPYC).", "r²SCAN single point, 5 runs (12 atoms): from 12 s (49 k-points, spin-polarised) to 35 s (500 k-points) on 4 vCPUs (Intel Xeon), summing to 1.9 min.", "r²SCAN relaxation (12 atoms, 196 k-points, 4 steps): 11 s on 16 vCPUs (AMD EPYC).", "r²SCAN single point with band energies (12 atoms, 196 k-points, bands at 98 k-points): 14 s on 16 vCPUs (AMD EPYC).", "Together these used 15 vCPU-minutes."]}}